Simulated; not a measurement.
{"formula": "HoMo2SbO9", "space_group": "C2/c", "property": "band gap", "method": {"name": "HSE06, without phonons or spin–orbit coupling, but for the values that name the coupling", "program": "our DFT code"}, "notes": ["HSE06's band edges were sought on its k-mesh, at points where the ground state's bands lie at or near their edges, and where its own levels pointed to a narrower gap. So a place that symmetry doesn't fix is usually taken from those bands, and is only rough.", "Real 4f levels can lie within the gap, and absorb light below it.", "Coordinates of k are in the reciprocal axes of the conventional cell.", "The remaining notes are on the crystal's structure and ground state.", "Ho is calculated as trivalent, with its 4f electrons held in the core, so their moment and levels are left out. Its PAW file is pslibrary's, regenerated with an added f projector that was set by agreement with VASP.", "The ground state's values with spin–orbit coupling are our DFT code's without it, plus the changes that VASP finds in r²SCAN, since our DFT code can't add it with our PAW files that hold 4f electrons in the core."], "caution": "Some of these results are doubtful; see the notes after them.", "structure": {"cell": {"a": 12.874, "b": 14.053, "c": 10.677, "beta": 123.93}, "sites": [["Ho", "4e", 0, 0.1261, 0.25], ["Ho", "4e", 0, 0.6708, 0.25], ["Mo", "8f", 0.1531, 0.1067, 0.0264], ["Mo", "8f", 0.2461, 0.1883, 0.6953], ["Sb", "8f", 0.1352, 0.4816, 0.5341], ["O", "8f", 0.0183, 0.4414, 0.6015], ["O", "8f", 0.081, 0.014, 0.8985], ["O", "8f", 0.0827, 0.2145, 0.9329], ["O", "8f", 0.1167, 0.2627, 0.2714], ["O", "8f", 0.133, 0.0883, 0.1754], ["O", "8f", 0.14, 0.1655, 0.5031], ["O", "8f", 0.1783, 0.2697, 0.7543], ["O", "8f", 0.187, 0.4085, 0.9224], ["O", "8f", 0.2144, 0.4235, 0.2021]], "relaxed_in": "r²SCAN", "starting_structure": "a calculated one from the Materials Project"}, "values": {"band_gap_eV": 4.21, "gap_type": "indirect", "valence_top_at": "Γ", "conduction_bottom_at": "near k = (0.42, 0, 0.08)", "least_direct_gap_eV": 4.26, "least_direct_gap_at": "near k = (0.35, 0, 0.09)", "band_gap_with_spin_orbit_eV": 4.21, "least_direct_gap_with_spin_orbit_eV": 4.26}, "ground_state": {"method": "r²SCAN", "program": "our DFT code", "energy_above_hull_meV_per_atom": 0, "band_gap_eV": 3.43, "band_gap_with_spin_orbit_eV": 3.43, "magnetic_order_without_4f_moments": "none"}, "notes_on_the_results": {"notes": ["At their nearest, the two edges' k-points lie 0.28 Å⁻¹ apart.", "Spin–orbit coupling doesn't change the gap in VASP's r²SCAN on this structure, and so is taken not to change HSE06's. That is only an estimate. The least direct gap with it is estimated in the same way. The coupling can't be added in our DFT code, since our PAW files with 4f electrons in the core are only scalar-relativistic."], "on_the_method": {"known_error": "In our tests on 35 oxides of early transition metals to which it gave over 4 eV, HSE06's gap was always wider than the measured one, mostly an edge of absorption, by 1.0 eV on average."}}, "run_times": {"this_property": ["Our DFT code, HSE06 single point with band energies (52 atoms, 2×2×2 k-mesh, bands at 2 k-points): 4.0 min on 32 vCPUs (AMD EPYC)."]}}